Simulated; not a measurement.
{"formula": "CaV2O6", "space_group": "C2/m", "property": "elastic stiffness", "method": {"name": "r²SCAN, from the stresses under strains of about 1% with the atoms relaxed, at 0 K", "program": "dft", "known_error": "In our tests of r²SCAN on semiconductors and insulators without moments, the bulk modulus was typically 6% from the measured one (167 crystals), and the shear modulus 4%, mostly too high (57)."}, "notes": ["The constants are the independent ones, in Voigt's notation, with x along a and y in the plane of a and b.", "The first three moduli are a polycrystal's, as Hill's means of Reuss's and Voigt's bounds, and they give the sound speeds and the Debye temperature. The hydrostatic bulk modulus is a single crystal's, in the limit of zero pressure. The minimum conductivity is Cahill's estimate of what vibrations alone would carry in the same solid fully disordered, at high temperature, and isn't the crystal's.", "An elastically stable crystal can still have unstable vibrations.", "The remaining notes are on the crystal's structure and ground state.", "A crystal with this formula and space group has been made, but this one began from another, predicted structure, and needn't have the same arrangement of atoms.", "In our tests on thirteen oxides of pentavalent V, the gap in r²SCAN was from 13% narrower than the measured one to 30% wider, and more often wider."], "caution": "Some of these results are doubtful; see the notes after them.", "values": {"bulk_modulus_GPa": 33.9, "shear_modulus_GPa": 29.4, "young_modulus_GPa": 68.5, "poisson_ratio": 0.16, "elastically_stable": true, "elastic_constants_GPa": {"C11": 38.4, "C12": 8.1, "C13": 21.2, "C22": 186, "C23": 40.1, "C33": 69.7, "C44": 62.6, "C55": 35.9, "C66": 20.7, "C15": -22.0, "C25": -1.2, "C35": -24.0, "C46": 19.9}, "density_g_per_cm3": 3.1, "hydrostatic_bulk_modulus_GPa": 19.7, "bulk_modulus_bounds_GPa": [19.7, 48.1], "shear_modulus_bounds_GPa": [20.1, 38.8], "universal_anisotropy_index": 6.1, "bulk_over_shear_modulus": 1.15, "young_moduli_along_x_y_z_GPa": [24.1, 156, 44.3], "linear_compressibilities_along_x_y_z_per_TPa": [36.3, 1.1, 13.4], "longitudinal_sound_speed_km_per_s": 4.86, "transverse_sound_speed_km_per_s": 3.08, "mean_sound_speed_km_per_s": 3.39, "debye_temperature_K": 417, "minimum_lattice_thermal_conductivity_W_per_m_K": 1.0}, "measured": ["The measured bulk modulus is 49.1 GPa, at room temperature, by x-ray diffraction under pressure, on a powder (Giri et al., arXiv:2610.01290, 2026).", "A bulk modulus that is fitted to volumes under pressure depends on how fast the fit lets it rise with pressure, and can be off by several per cent. At room temperature it also tends to lie below its value at 0 K.", "Measured: bulk modulus 49.1 GPa (powder, high-pressure synchrotron X-ray diffraction)."], "structure": {"cell": {"a": 10.111, "b": 3.636, "c": 7.131, "beta": 103.51}, "sites": [["Ca", "2a", 0, 0, 0], ["V", "4i", 0.2362, 0, 0.6712], ["O", "4i", 0.0901, 0, 0.7282], ["O", "4i", 0.246, 0, 0.3964], ["O", "4i", 0.36, 0, 0.874]], "relaxed_in": "r²SCAN", "starting_structure": "a calculated one from the Alexandria database"}, "ground_state": {"method": "r²SCAN", "program": "dft", "energy_above_hull_meV_per_atom": 0, "magnetic_order": "none"}, "notes_on_the_results": {"notes": ["The crystal is so anisotropic that its polycrystal's moduli are only a rough guide.", "The remaining notes are on the crystal's structure and ground state.", "Only estimates put some other structures of this formula higher, so one may still be lower. They rest partly on stored DFT results in the DFT code's r²SCAN and the DFT code's r²SCAN+rVV10, shifted by a fit to the scale of the DFT code's r²SCAN, and partly on a structure that a learned potential relaxed, and DFT didn't."]}, "run_times": {"this_property": ["r²SCAN relaxation in a fixed cell for the elastic constants, 9 runs (9 atoms, 162 k-points): from 10 s (5 steps) to 18 s (6 steps) on 16 vCPUs (AMD EPYC), summing to 1.9 min."]}}